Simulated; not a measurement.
{"formula": "MnCoB3", "space_group": "Cmcm", "property": "magnetic moments under pressure", "method": {"name": "r²SCAN, from cells of slightly less and more volume with the shape and atoms relaxed, at 0 K", "program": "dft", "known_error": "In our tests of r²SCAN on three strongly magnetic metals, the net moment's fall with pressure was within 12% of the measured one in two of them, but three times too small in YFe₂, and in 29 crystals whose d ln m/d ln V was 1 or more, another meta-GGA found no magnetic order in half, and typically differed by a factor of two in the rest."}, "notes": ["The remaining notes are on the crystal's structure and ground state.", "r²SCAN puts the magnetic metals Cr, Fe and Co too low in energy beside many of their compounds, so one that has been made can seem unstable, most of all where that element is among its competing phases.", "r²SCAN can give a metal moments that are too large, or that the real one lacks, and can choose the wrong order."], "values": {"log_moment_slope_with_log_volume": 1.63, "hydrostatic_bulk_modulus_GPa": 242}, "structure": {"cell": {"a": 2.955, "b": 17.491, "c": 2.979}, "sites": [["Mn", "4c", 0, 0.0741, 0.25], ["Co", "4c", 0, 0.7953, 0.25], ["B", "4c", 0, 0.3756, 0.25], ["B", "4c", 0, 0.4749, 0.25], ["B", "4c", 0, 0.679, 0.25]], "relaxed_in": "r²SCAN", "starting_structure": "a calculated one from the Alexandria database"}, "ground_state": {"method": "r²SCAN", "program": "dft", "energy_above_hull_meV_per_atom": 28, "magnetic_order": "antiferromagnetic"}, "notes_on_the_results": {"notes": ["With 2% less and more volume (steps of 0.02 in ln V), and the shape and atoms relaxed, in the same magnetic order, the pressure changes by +5.06 and −4.60 GPa, which is a bulk modulus of 242 GPa. Each 1% of volume changes a by 0.47%, b by 0.25% and c by 0.28%.", "The integral of the spin density's size, which is 0.71 μB per atom, changes by −3.22% when squeezed and by +3.31% when stretched, so d ln m/d ln V is 1.63."]}, "run_times": {"this_property": ["r²SCAN relaxation in a fixed cell, 7 runs (20 atoms, 616 k-points, spin-polarised): from 39 s (3 steps) to 53 s (4 steps) on 16 vCPUs (AMD EPYC), summing to 5.3 min."]}}